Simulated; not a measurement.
{"formula": "Sr2Ga7Al", "space_group": "P-4m2", "property": "Bader charges", "method": {"name": "r²SCAN, with Bader's analysis of the density", "program": "our DFT code", "known_error": "In our tests on over 100 crystals, our DFT code's and VASP's mean charges of an element differed by 0.01 e in the median, and by about 0.3 e at most, in perchlorates, where our DFT code's match a calculation with all the electrons."}, "notes": ["Sites are numbered by element in the order of the structure's list, and are given only where an element's atoms differ by 0.05 e or more.", "A Bader charge is not an oxidation state: in a salt it's usually smaller, and in an alloy it also counts how the atoms share the space.", "Our own script averages the atoms' charges, and gives any maximum of the density on a bond between two like atoms of a non-metal or metalloid to those atoms.", "Electrons between the atoms, as in an electride, count as an atom's unless the density has a maximum there."], "structure": {"cell": {"a": 4.413, "c": 10.764}, "sites": [["Sr", "2g", 0, 0.5, 0.2467], ["Ga", "1a", 0, 0, 0], ["Ga", "1b", 0.5, 0.5, 0], ["Ga", "1c", 0.5, 0.5, 0.5], ["Ga", "2g", 0, 0.5, 0.634], ["Ga", "2g", 0, 0.5, 0.8684], ["Al", "1d", 0, 0, 0.5]], "relaxed_in": "r²SCAN", "starting_structure": "a calculated one from the Alexandria database"}, "values": {"mean_charges_e": {"Sr": 1.37, "Ga": -0.52, "Al": 0.91}, "charges_of_unlike_sites_e": {"Ga1": -0.25, "Ga2": -0.25, "Ga3": -0.28, "Ga4": -1.0, "Ga5": -0.44}, "mean_basin_volumes_Å3": {"Sr": 19.3, "Ga": 22.3, "Al": 14.8}}, "ground_state": {"method": "r²SCAN", "program": "our DFT code", "energy_above_hull_meV_per_atom": 4, "magnetic_order": "none"}, "run_times": {"this_property": ["Our DFT code, r²SCAN single point with Bader charges (10 atoms, 432 k-points): 44 s on 4 vCPUs (AMD EPYC)."]}}